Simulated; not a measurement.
{"formula": "C9H13NO4", "space_group": "Cc", "property": "refractive index and optical absorption", "method": {"name": "r²SCAN+rVV10 by independent particles, moved to HSE06's gap, without excitons, local fields, phonons or spin–orbit coupling", "program": "dft", "known_error": "In our tests on three crystals of molecules or rare-gas atoms the refractive index was 6 to 9% too high, partly because their relaxed cells are denser than the measured ones."}, "notes": ["Local fields, which are strong in a molecule or a molecular ion, would lower the index most along its bonds, and can halve the birefringence, though they hardly changed a carbonate's.", "The onsets rest on HSE06's gap, which is too narrow in such crystals, and leave out excitons, which lower a real edge and so take back much of that error, or reverse it. In our two tests, that gap lay 0.3 and 0.4 eV above the measured edge of absorption.", "Coordinates of k are in the reciprocal axes of the conventional cell.", "The remaining notes are on the crystal's structure and ground state.", "In a crystal of molecules, the gap in r²SCAN+rVV10 was typically 35 to 45% narrower than by G₀W₀ in our tests."], "structure": {"cell": {"a": 20.731, "b": 4.458, "c": 10.875, "beta": 115.71}, "sites": [["C", "4a", 0, -0.0144, 0], ["C", "4a", 0.0286, 0.0201, 0.3936], ["C", "4a", 0.1697, 0.3751, 0.3441], ["C", "4a", 0.1918, 0.4561, 0.481], ["C", "4a", 0.2102, 0.1682, 0.3102], ["C", "4a", 0.2536, 0.3347, 0.5812], ["C", "4a", 0.2717, 0.0481, 0.4116], ["C", "4a", 0.2949, 0.1299, 0.5483], ["C", "4a", 0.3607, 0.0033, 0.156], ["H", "4a", 0.0002, 0.1897, 0.3162], ["H", "4a", 0.007, 0.2347, 0.5477], ["H", "4a", 0.0279, 0.1535, 0.0782], ["H", "4a", 0.0849, 0.0859, 0.4438], ["H", "4a", 0.0824, 0.3948, 0.7819], ["H", "4a", 0.1601, 0.3853, 0.0071], ["H", "4a", 0.1922, 0.1002, 0.2047], ["H", "4a", 0.2702, 0.4002, 0.6866], ["H", "4a", 0.3028, 0.1117, 0.885], ["H", "4a", 0.3963, 0.3916, 0.8616], ["H", "4a", 0.4016, 0.4703, 0.5063], ["H", "4a", 0.4103, 0.2343, 0.3902], ["H", "4a", 0.4751, 0.2141, 0.2537], ["O", "4a", 0.0239, 0.2652, 0.8319], ["O", "4a", 0.1104, 0.4893, 0.2432], ["O", "4a", 0.3775, 0.0655, 0.7795], ["O", "4a", 0.3985, 0.1804, 0.1229], ["N", "4a", 0.422, 0.4457, 0.4363]], "relaxed_in": "r²SCAN+rVV10", "starting_structure": "a measured one from the Crystallography Open Database"}, "values": {"refractive_index_at_long_wavelengths": 1.72, "electronic_permittivity": 2.95, "refractive_index_at_589_nm": 1.76, "refractive_index_at_589_nm_by_polarisation": {"along b": 1.67, "at 27° from a": 1.7, "at 53° from c": 1.9}, "birefringence_at_long_wavelengths": 0.196, "birefringence_at_589_nm": 0.231, "abbe_number": 22, "onset_of_direct_absorption_at_1_per_μm_eV": 4.57, "onset_above_band_gap_eV": 0.25, "onset_of_direct_absorption_at_10_per_μm_eV": 4.59, "direct_absorption_at_589_nm_per_μm": 0, "efficiency_of_an_ideal_solar_cell_0.5_μm_thick_by_direct_absorption_percent": 0.0}, "ground_state": {"method": "r²SCAN+rVV10", "program": "dft", "energy_above_hull_meV_per_atom": 138, "magnetic_order": "none"}, "notes_on_the_results": {"notes": ["Every transition is moved up by 0.78 eV, which makes the least direct gap 4.57 eV, as in HSE06. The band gap in HSE06 is 4.32 eV, and without phonons nothing is absorbed between the two.", "The transition across r²SCAN+rVV10's least direct gap, at the zone-boundary point k = (1, 0, 0), is weak: its Kane energy 2|p|²/m is 0.47 eV, as a mean over polarisations. The first transition at that point whose mean Kane energy is 1 eV or more lies 0.06 eV higher. But absorption is strong just above that gap, so the transition across the least direct gap doesn't describe the edge.", "The polarisations' onsets lie close together: their spread, from where one reaches 1 per μm to where all do, is 0.04 eV.", "Up to 12 eV, the mean ε₂, smoothed by 0.1 eV, has 5 peaks, of which the lowest in energy and the most prominent are 5.8 at 4.7 eV, 2.2 at 5.4 eV, 2.8 at 6.2 eV and 1.8 at 8.1 eV.", "The remaining notes are on the crystal's structure and ground state.", "Its volume ends 5% smaller than in the measured structure from which it began. The calculation leaves out thermal and zero-point expansion."]}, "run_times": {"this_property": ["HSE06 single point with band energies (54 atoms, 15 k-points, bands at 5 k-points): 45 s on 16 vCPUs (Intel Xeon).", "r²SCAN+rVV10 single point with independent-particle optics (54 atoms, 40 k-points, 20-point k-mesh for the optics, 197 bands, k·p interpolation between the k-points): 19 s on 16 vCPUs (AMD EPYC).", "r²SCAN+rVV10 single point with independent-particle optics (54 atoms, 40 k-points, 1 k-point for the optics, 78 empty bands): 20 s on 16 vCPUs (AMD EPYC).", "Together these used 22 vCPU-minutes."]}}